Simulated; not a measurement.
{"formula": "ScZr4Ni5Sn5", "space_group": "R3m", "property": "Bader charges", "method": {"name": "r²SCAN, with Bader's analysis of the density", "program": "our DFT code", "known_error": "In our tests on over 100 crystals, our DFT code's and VASP's mean charges of an element differed by 0.01 e in the median, and by about 0.3 e at most, in perchlorates, where our DFT code's match a calculation with all the electrons."}, "notes": ["Sites are numbered by element in the order of the structure's list, and are given only where an element's atoms differ by 0.05 e or more.", "A Bader charge is not an oxidation state: in a salt it's usually smaller, and in an alloy it also counts how the atoms share the space.", "Our own script averages the atoms' charges, and gives any maximum of the density on a bond between two like atoms of a non-metal or metalloid to those atoms.", "Electrons between the atoms, as in an electride, count as an atom's unless the density has a maximum there.", "The values leave out spin–orbit coupling."], "values": {"mean_charges_e": {"Sc": 1.56, "Zr": 1.56, "Ni": -1.12, "Sn": -0.44}, "charges_of_unlike_sites_e": {"Ni1": -1.12, "Ni2": -1.14, "Ni3": -1.13, "Ni4": -1.08, "Ni5": -1.13, "Sn1": -0.41, "Sn2": -0.42, "Sn3": -0.42, "Sn4": -0.53, "Sn5": -0.43}, "mean_basin_volumes_Å3": {"Sc": 11.6, "Zr": 15.1, "Ni": 17.6, "Sn": 25.3}}, "structure": {"cell": {"a": 4.325, "c": 53.046}, "sites": [["Sc", "3a", 0, 0, 0], ["Zr", "3a", 0, 0, 0.1993], ["Zr", "3a", 0, 0, 0.3993], ["Zr", "3a", 0, 0, 0.5991], ["Zr", "3a", 0, 0, 0.7994], ["Ni", "3a", 0, 0, 0.0501], ["Ni", "3a", 0, 0, 0.2493], ["Ni", "3a", 0, 0, 0.4497], ["Ni", "3a", 0, 0, 0.6486], ["Ni", "3a", 0, 0, 0.8494], ["Sn", "3a", 0, 0, 0.0997], ["Sn", "3a", 0, 0, 0.2995], ["Sn", "3a", 0, 0, 0.4995], ["Sn", "3a", 0, 0, 0.6992], ["Sn", "3a", 0, 0, 0.8993]], "relaxed_in": "r²SCAN", "starting_structure": "a calculated one from the Materials Project"}, "ground_state": {"method": "r²SCAN", "program": "our DFT code", "energy_above_hull_meV_per_atom": 5, "magnetic_order": "none"}, "run_times": {"this_property": ["Our DFT code, r²SCAN single point with Bader charges (15 atoms, 361 k-points): 43 s on 16 vCPUs (Intel Xeon)."]}}